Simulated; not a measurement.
{"formula": "Mg3Au4Ga", "space_group": "P4/mmm", "property": "Mössbauer parameters", "of": {"nucleus": "197Au"}, "method": {"name": "r²SCAN", "program": "dft", "known_error": "Those of linear gold(I) were 11 to 38% too small, and those of square-planar gold(III) up to 1.9 mm/s off, most of all where the measured one is near zero."}, "notes": ["Spin–orbit coupling is left out, which can move the gradients at and beside Au. In our tests it moved some heavy elements' by next to nothing, and Bi's in Bi₂Se₃ by over half.", "The line was fitted to shifts from −1.47 to +2.45 mm/s, so one outside that range may be further off."], "values": {"sites": {"Au": {"isomer_shift_mm_per_s": null, "quadrupole_splitting_mm_per_s": -0.28, "Vzz_1e21_V_per_m2": -2.48, "asymmetry": 0.67, "Vzz_axis": "at right angles to c"}}}, "structure": {"cell": {"a": 4.548, "c": 6.672}, "sites": [["Mg", "1a", 0, 0, 0], ["Mg", "1b", 0, 0, 0.5], ["Mg", "1c", 0.5, 0.5, 0], ["Au", "4i", 0, 0.5, 0.2545], ["Ga", "1d", 0.5, 0.5, 0.5]], "relaxed_in": "r²SCAN", "starting_structure": "a calculated one from the Alexandria database"}, "ground_state": {"method": "r²SCAN", "program": "dft", "energy_above_hull_meV_per_atom": 31, "magnetic_order": "none"}, "notes_on_the_results": {"notes": ["The parameters are for atoms at rest. Velocities are for the γ ray of 77.3 keV. The splitting has the sign of eQVzz, for the ground level's tabulated quadrupole moment Q of +547 mb (Stone, IAEA, INDC(NDS)-0833, 2021).", "At Au the isomer shift comes out as +3.82 mm/s.", "At Au, a coarser mesh of k-points changes the quadrupole splitting by 0.02 mm/s.", "By Löwdin's projections in the DFT code, Au's d orbitals hold 9.78 electrons, and dxy + dx²−y² − (dxz + dyz)/2 − dz² is +0.03, with z along the axis of Vzz. These counts move charge from anions to cations, so they compare only between sites with like neighbours, and to about 0.03 electron. A positive imbalance makes Vzz more positive, but uneven p orbitals, which aren't counted, often outweigh it.", "The isomer shift is against a source in Pt, from the density at the nucleus by a straight line that is fitted to the measured shifts of 12 sites. It misses those by nearly a fifth of their range, so the shift isn't given as a value."]}, "run_times": {"this_property": ["r²SCAN single point with electric field gradients (8 atoms, 2,916 k-points): 89 s on 4 vCPUs (Intel Xeon).", "r²SCAN single point with electric field gradients on a coarser k-mesh as a check (8 atoms, 1,372 k-points): 50 s on 4 vCPUs (Intel Xeon).", "r²SCAN single point (8 atoms, 640 k-points): 21 s on 4 vCPUs (AMD EPYC).", "Together these used 11 vCPU-minutes."]}}